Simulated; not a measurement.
{"formula": "CaTl3", "space_group": "Pm-3m", "property": "optical response and colour of a metal", "method": {"name": "r²SCAN", "program": "dft", "known_error": "In our tests on 21 metals, its reflectance near 633 nm missed the measured one by 4 percentage points in the median, but by 19 to 28 in copper, TiN and AuAl₂, and in an earlier test by 38 in VN."}, "notes": ["The spectrum is that of independent particles, without local fields or spin–orbit coupling. The free electrons' damping isn't calculated, but taken as 0.1 eV. The transitions between bands are smeared by 0.1 eV, and their lifetimes, which would smooth peaks and dips, are left out.", "A reflectance is a flat surface's at normal incidence, and the colour is that of its mirror reflection in daylight. They and ε are means over polarisations. The film is free-standing and has that mean ε, and the sunlight is AM1.5G. The sphere is far smaller than the wavelength, and a value for a range is a mean over photon energy.", "The lowest plasmon is taken as the first energy at which ε₁ rises through zero with an ε₂ under 2, or under 5 if that zero is sharp. The strongest peak of energy loss can lie far higher. Over 8 eV ε₁ often grazes zero, so the plasmon can be many eV wide, and another zero could have counted. Its energy hasn't been tested against measurement."], "caution": "The crystal's structure or ground state is in some doubt; see the notes after the results.", "structure": {"cell": {"a": 4.825}, "sites": [["Ca", "1a", 0, 0, 0], ["Tl", "3c", 0, 0.5, 0.5]], "relaxed_in": "r²SCAN", "starting_structure": "a measured one from the Crystallography Open Database"}, "values": {"unscreened_plasma_energy_of_free_electrons_eV": 7.33, "lowest_plasmon_eV": 10.43, "interband_onset_eV": null, "reflectance_percent": {"450 nm": 82, "550 nm": 85, "633 nm": 88, "650 nm": 89}, "permittivity_at_633_nm": {"ε1": -23, "ε2": 7.3}, "interband_ε2": {"0.5 eV": 131, "0.75 eV": 54, "1 eV": 34, "1.25 eV": 25, "1.5 eV": 16, "2 eV": 6.4, "3 eV": 3.1, "5 eV": 5.5}, "plasmonic_quality_−ε1/ε2_at_633_nm": 3.1, "colour_CIELAB": {"L*": 94, "a*": 0, "b*": 3, "C*": 3}, "sunlight_absorbed_by_an_opaque_piece_percent": 14, "daylight_through_a_10_nm_film_percent": 35, "absorption_of_a_small_sphere_in_water_um2_per_um3": {"400 to 700 nm": 17, "700 to 1350 nm": 1.6}, "mean_interband_ε2_from_800_to_2500_nm": 45}, "ground_state": {"method": "r²SCAN", "program": "dft", "energy_above_hull_meV_per_atom": 0, "magnetic_order": "none"}, "notes_on_the_results": {"notes": ["With the transitions between bands, the lowest plasmon lies at 10.43 eV, where the mean ε₁ rises through zero and ε₂, with the free electrons' part, is 0.50.", "Up to 8 eV, the mean ε₂ of the transitions between bands has a local peak of 5.7 at 5.1 eV. It is already over 1 at 0.3 eV, the lowest energy that is looked at, so no onset is given. A clear window, in which it stays under 1 just above the plasmon, is looked for only where the plasmon lies under 5 eV.", "Between 0.5 and 5 eV, a small sphere of it in water absorbs with its most prominent peak at 3.47 eV, where its cross-section for each volume is 108 μm² per μm³ and ε is −3.6 + 3.4i. The sphere's plasmon needs ε₁ near −3.5 and a small ε₂.", "The remaining notes are on the crystal's structure and ground state.", "Learned potentials relaxed some other structures of this formula and put them higher, and DFT didn't calculate them, so one may still be lower.", "Spin–orbit coupling takes the ground state's density of states at the Fermi level from 0.48 to 0.31 per eV per atom."]}, "run_times": {"this_property": ["r²SCAN single point with independent-particle optics (4 atoms, 9×9×9 k-mesh, 37 empty bands): 95 s on 4 vCPUs (AMD EPYC)."]}}